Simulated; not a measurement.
{"formula": "RbCr3O8", "space_group": "C2/m", "property": "refractive index and optical absorption", "method": {"name": "r²SCAN+U by independent particles, moved to HSE06's gap, without excitons, local fields, phonons or spin–orbit coupling", "program": "dft", "known_error": "We have no test on magnets, and in our tests on 54 other crystals with direct gaps over 1.2 eV, it missed the refractive index measured below the gap by 3% on average."}, "notes": ["In a magnet one shift for all transitions is crude, and those within an ion's own shell, which colour many such crystals, are missing.", "The onsets share the error of HSE06's gap. In our tests on 44 magnetic insulators of 3d metals, HSE06 missed the measured gap, mostly an edge of absorption, by 0.7 eV on average, and was usually too wide.", "The remaining notes are on the crystal's structure and ground state.", "In our tests on oxides, the gap in r²SCAN with a U missed measured ones by 0.5 eV on average, and was about as often too wide as too narrow.", "r²SCAN+U can choose the wrong magnetic order, or give one to a crystal that really has none."], "structure": {"cell": {"a": 8.615, "b": 5.45, "c": 8.016, "beta": 95.84}, "sites": [["Rb", "2a", 0, 0, 0], ["Cr", "2c", 0, 0, 0.5], ["Cr", "4i", 0.3755, 0, 0.6953], ["O", "4i", 0.2248, 0, 0.5534], ["O", "4i", 0.3232, 0, 0.881], ["O", "8j", 0.0175, 0.2495, 0.3273]], "relaxed_in": "r²SCAN+U (U = 1 eV on Cr)", "starting_structure": "a calculated one from the Materials Project"}, "values": {"refractive_index_at_long_wavelengths": 2.07, "electronic_permittivity": 4.29, "refractive_index_at_589_nm": 2.19, "refractive_index_at_589_nm_by_polarisation": {"at 15° from c": 2.14, "at 23° from a": 2.2, "at 9° from b": 2.23}, "birefringence_at_long_wavelengths": 0.05, "birefringence_at_589_nm": 0.091, "abbe_number": 11, "onset_of_direct_absorption_at_1_per_μm_eV": 3.25, "onset_above_band_gap_eV": 0.11, "onset_of_direct_absorption_at_10_per_μm_eV": 3.35, "direct_absorption_at_589_nm_per_μm": 0, "efficiency_of_an_ideal_solar_cell_0.5_μm_thick_by_direct_absorption_percent": 2.5}, "ground_state": {"method": "r²SCAN+U", "program": "dft", "energy_above_hull_meV_per_atom": 0, "magnetic_order": "antiferromagnetic"}, "notes_on_the_results": {"notes": ["Every transition is moved up by 1.21 eV, which makes the least direct gap 3.25 eV, as in HSE06. The band gap in HSE06 is 3.14 eV, and without phonons nothing is absorbed between the two.", "The transition across r²SCAN+U's least direct gap is forbidden or nearly so: its Kane energy 2|p|²/m is under 0.01 eV. The first transition at that point whose mean Kane energy is 1 eV or more lies 2.03 eV higher.", "The polarisations' onsets lie close together: their spread, from where one reaches 1 per μm to where all do, is 0.02 eV.", "Up to 10 eV, the mean ε₂, smoothed, has peaks of 3.1 at 3.6 eV, 5.1 at 5.0 eV, 5.1 at 5.7 eV and 3.9 at 9.2 eV.", "Sunlight (AM1.5G) offers 1.2 mA/cm² above the band gap of 3.14 eV, of which a film 500 nm thick on a mirror, with no reflection at its front, absorbs 0.9. With only the radiative loss of a perfect absorber with that gap, a film's efficiency would be 2.5%."]}, "run_times": {"this_property": ["HSE06 single point with band energies (24 atoms, 24 k-points, bands at 2 k-points, spin-polarised): 5.3 min on 16 vCPUs (AMD EPYC).", "r²SCAN+U single point with independent-particle optics, 2 runs (24 atoms, 120 k-points, spin-polarised): 89 s (1 k-point for the optics, 66 empty bands) and 54 min (108 empty bands) on 16 vCPUs.", "Together these used 16 vCPU-hours."]}}